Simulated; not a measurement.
{"material": "amorphous SiO₂/largely crystalline HfO₂ with an oxide layer of 75% Yb and 25% Be", "family": "dipole layers between amorphous silica and largely crystalline hafnia", "design": {"dopant": "Be", "codopant": "Yb", "share": 75}, "added_cations_1e14_per_cm2": {"Be": 1.81, "Yb": 5.44}, "method": "Learned potentials made this structure. NEP89 quenched the two films, and PET-MAD relaxed them, and then, with every mass set to 25 u, melted the middle of the stack at 5000 K, held it at 3200 K for 4.5 ps, cooled it to 1400 K in 9 ps and then to 100 K, and relaxed it. r²SCAN in VASP at 420 eV (PAW, Γ point, dipole correction) then relaxed it for up to 12 steps, towards 0.12 eV/Å. Atoms tagged 0 stayed where the potentials put them, and those tagged 2 moved as one body. A threshold shift is the vacuum step of a blank, which is the same stack with a layer of HfO₂, less this stack's. The learned potential is poor for open 4f shells, so it melted Lu in place of Yb, and only the DFT relaxation tells the two apart. There Yb is trivalent, with its 4f electrons held in the core, so their levels are left out of the gap. Our DFT code has no PAW file of Eu, Gd or Yb with 4f in the core, so VASP calculated these cells. The undoped ones are our DFT code's.", "check_against_measurements": "This method missed its check: for six elements, differences between mean shifts were 0.32 V off, where 0.25 was allowed and predicting no change gives 0.44. That supports a large change's direction, and not its size. The other quantities are unchecked. No measured shift was compared for Be. No measured shift was compared for Yb.", "limits": "There is no silicon channel, gate metal or fixed charge, and the layer was put at the interface by hand. The potentials have no explicit long-range electrostatics. PET-MAD's energies favour large dipoles more than r²SCAN's do, so it probably exaggerates differences between layers. The slab's free faces can set its gap. The melt's height is fixed by an assumed volume for each oxide, which the added thickness mostly repeats.", "note": "This is one small glass. Its step scatters from glass to glass by 0.6 to 1.2 V, depending on the layer, so only the mean of many is a prediction. A state's shares are of its weight inside VASP's PAW spheres, and another division would give other shares.", "zero_of_the_shifts": "The blank only adds HfO₂ to HfO₂, which should shift nothing, yet its vacuum step lies 0.26 ± 0.05 V from that of the stack with no layer, for an unknown cause. So the zero of these shifts is unsure by about that much, and those from the blank were mostly more negative than the measured ones.", "threshold_shift_of_all_cells_V": {"mean": -0.31, "standard_error": 0.082, "cells": 125, "mean_from_the_stack_with_no_layer": -0.051}, "r2SCAN": {"vacuum_step_hafnia_less_silica_eV": -0.91, "slab_gap_eV": 4.306, "highest_filled_state_shares": {"O": 0.93, "Si": 0.0, "Hf": 0.03, "Yb": 0.03, "Be": 0.0}, "lowest_empty_state_shares": {"O": 0.14, "Si": 0.0, "Hf": 0.86, "Yb": 0.0, "Be": 0.0}, "threshold_shift_V": 0.162, "largest_force_left_eV_per_angstrom": 0.114, "dopants": {"Be": {"effective_coordination_number": 2.93, "oxygen_bond_angstrom": 1.551, "share_of_its_oxygens_on_Si": 0.5, "share_of_its_oxygens_on_Hf": 0.5}, "Yb": {"effective_coordination_number": 5.0, "oxygen_bond_angstrom": 2.194, "share_of_its_oxygens_on_Si": 0.38, "share_of_its_oxygens_on_Hf": 0.69}}, "Si_O_Si_bridges": 42, "oxygens_on_one_Si": 12, "O_O_bonds": 0}, "structure_from_the_learned_potentials": {"cell_angstrom": [10.5, 10.5, 28.0], "elements": "O Si Si O Si Si O O O O O O O O Si Si O Si O O Si O Si O O O O O O O O O Si Si Si Si O Si O O O O O O O O O Si Si Si O O Si O Si Si Si O O Si O Si O O O O O O O O Si O O O O Hf O Hf Hf O O Hf O O Hf O O O O O O O O O Hf O O O O Hf Hf O Hf Hf Hf O O Hf O Hf O O Hf Hf Hf O Hf O Hf Hf O Hf O O O O O O O O O O O O Hf O O Hf O O Hf Hf O O Yb Be O O O Yb O Be Yb O O Yb Yb O O O O Yb O", "tags": "0011110101001001111010101000011110000011100111111000010001011110000010012121122121112112222211121212122112222122222112121111111221211112222112121111111111111111111", "positions_angstrom": [[3.792, 8.636, 7.425], [7.759, 6.128, 5.692], [9.797, 1.098, 9.161], [7.223, 9.34, 11.573], [0.008, 8.761, 8.715], [1.655, 10.381, 10.594], [2.529, 9.743, 5.496], [3.917, 5.092, 9.587], [0.84, 8.974, 7.299], [9.716, 7.336, 8.809], [9.82, 1.981, 7.828], [0.315, 0.647, 5.808], [1.059, 8.993, 9.953], [5.934, 2.507, 5.402], [5.158, 8.145, 8.166], [3.341, 4.408, 12.977], [7.808, 3.512, 11.693], [3.135, 1.421, 8.741], [3.192, 3.524, 11.611], [5.305, 6.587, 7.784], [0.666, 5.413, 11.972], [7.894, 6.068, 7.303], [3.296, 10.029, 13.104], [7.062, 10.428, 5.356], [6.512, 3.044, 9.414], [6.581, 5.103, 5.244], [7.075, 1.338, 7.554], [5.059, 8.904, 5.119], [7.426, 7.683, 5.283], [5.244, 8.563, 9.742], [1.959, 10.386, 12.152], [6.137, 0.575, 10.127], [7.935, 3.452, 10.103], [0.003, 4.905, 5.831], [1.467, 10.311, 6.581], [2.9, 5.617, 5.625], [6.392, 8.9, 7.424], [5.436, 4.038, 5.709], [2.579, 8.95, 17.197], [2.869, 8.674, 13.846], [8.706, 1.923, 10.056], [0.161, 3.307, 5.678], [8.515, 2.015, 5.505], [3.35, 0.765, 14.169], [10.247, 4.147, 12.539], [0.564, 1.043, 10.18], [2.628, 2.903, 9.146], [6.898, 0.4, 14.661], [6.086, 1.57, 8.822], [7.073, 1.446, 5.935], [10.377, 5.223, 7.43], [4.625, 1.343, 8.133], [3.629, 8.592, 5.789], [8.669, 4.749, 9.416], [6.535, 8.962, 5.785], [9.963, 1.967, 6.208], [4.356, 5.309, 8.049], [1.33, 4.952, 10.497], [9.2, 5.596, 5.11], [2.718, 4.145, 10.185], [3.065, 0.352, 9.941], [5.758, 9.623, 10.918], [9.451, 10.034, 8.835], [1.372, 5.433, 5.157], [4.016, 4.548, 5.038], [2.956, 5.472, 7.25], [5.168, 4.098, 7.324], [2.117, 0.875, 7.654], [7.95, 1.091, 15.756], [3.246, 7.139, 5.217], [9.157, 5.873, 8.283], [2.421, 3.853, 17.145], [4.356, 7.301, 22.962], [0.336, 4.38, 15.209], [0.858, 10.116, 22.917], [4.269, 1.268, 15.964], [4.244, 9.272, 19.275], [0.858, 3.496, 21.427], [4.358, 8.747, 21.44], [5.488, 1.004, 17.721], [6.11, 4.911, 20.946], [2.872, 4.859, 18.849], [9.505, 3.422, 17.364], [8.655, 6.779, 14.782], [4.357, 3.495, 21.429], [7.122, 4.785, 16.925], [5.4, 2.868, 15.845], [6.11, 10.16, 20.956], [0.857, 4.861, 22.902], [7.855, 10.115, 22.917], [7.86, 4.862, 22.902], [2.608, 4.909, 20.946], [7.904, 6.194, 19.219], [9.97, 6.188, 17.437], [2.445, 10.232, 18.753], [7.855, 2.057, 22.958], [4.357, 6.127, 15.959], [7.855, 7.302, 22.961], [7.692, 3.619, 19.288], [6.107, 6.157, 22.532], [0.734, 7.801, 17.249], [4.356, 2.055, 22.96], [0.858, 8.749, 21.442], [0.921, 2.521, 17.482], [6.214, 9.937, 18.724], [2.608, 2.381, 21.145], [9.608, 7.634, 21.151], [7.857, 8.748, 21.441], [9.606, 10.161, 20.96], [9.052, 5.141, 15.731], [6.107, 7.634, 21.149], [2.607, 10.162, 20.958], [9.607, 6.156, 22.532], [9.606, 0.914, 22.541], [2.607, 6.157, 22.532], [5.923, 8.49, 17.406], [9.367, 4.856, 18.874], [0.857, 2.057, 22.957], [9.489, 10.169, 18.84], [6.107, 0.91, 22.539], [0.506, 1.571, 15.727], [9.731, 0.119, 15.065], [4.595, 9.815, 12.064], [2.764, 1.208, 17.402], [0.098, 9.107, 14.049], [7.954, 8.942, 19.365], [6.604, 1.39, 13.428], [9.606, 2.382, 21.147], [4.361, 10.113, 22.914], [2.219, 6.445, 17.751], [4.358, 4.861, 22.902], [1.234, 7.272, 15.405], [7.954, 0.824, 18.539], [0.832, 8.876, 19.21], [4.194, 7.602, 17.321], [9.608, 4.909, 20.945], [6.106, 2.382, 21.146], [7.856, 3.496, 21.428], [2.608, 7.635, 21.15], [4.498, 3.787, 19.286], [6.293, 5.227, 18.876], [2.607, 0.912, 22.54], [0.634, 1.008, 18.809], [0.857, 7.302, 22.961], [9.002, 7.979, 13.191], [1.472, 8.36, 14.316], [4.548, 6.306, 18.812], [5.56, 10.364, 15.329], [9.735, 1.308, 13.347], [2.27, 5.378, 15.567], [2.819, 3.56, 14.272], [8.647, 4.002, 12.883], [8.019, 0.934, 12.078], [0.887, 3.941, 19.249], [2.055, 5.511, 12.919], [0.795, 2.729, 13.922], [5.861, 4.714, 14.998], [7.99, 4.2, 14.275], [9.984, 9.482, 16.923], [4.764, 5.021, 13.233], [10.281, 6.731, 12.026], [7.191, 2.41, 17.342], [8.009, 9.793, 14.086]]}, "structure_after_r2SCAN": {"cell_angstrom": [10.5, 10.5, 28.0], "elements": "O Si Si O Si Si O O O O O O O O Si Si O Si O O Si O Si O O O O O O O O O Si Si Si Si O Si O O O O O O O O O Si Si Si O O Si O Si Si Si O O Si O Si O O O O O O O O Si O O O O Hf O Hf Hf O O Hf O O Hf O O O O O O O O O Hf O O O O Hf Hf O Hf Hf Hf O O Hf O Hf O O Hf Hf Hf O Hf O Hf Hf O Hf O O O O O O O O O O O O Hf O O Hf O O Hf Hf O O Yb Be O O O Yb O Be Yb O O Yb Yb O O O O Yb O", "tags": "0011110101001001111010101000011110000011100111111000010001011110000010012121122121112112222211121212122112222122222112121111111221211112222112121111111111111111111", "positions_angstrom": [[3.792, 8.636, 7.425], [7.759, 6.128, 5.692], [9.797, 1.096, 9.155], [7.228, 9.25, 11.487], [0.013, 8.758, 8.717], [1.658, 10.388, 10.596], [2.529, 9.743, 5.496], [3.942, 5.076, 9.586], [0.84, 8.974, 7.299], [9.716, 7.337, 8.806], [9.82, 1.981, 7.828], [0.315, 0.647, 5.808], [1.054, 8.994, 9.968], [5.934, 2.507, 5.402], [5.158, 8.145, 8.166], [3.451, 4.216, 12.894], [7.855, 3.518, 11.678], [3.141, 1.412, 8.728], [3.261, 3.374, 11.508], [5.305, 6.587, 7.784], [0.743, 5.203, 11.961], [7.894, 6.068, 7.303], [3.302, 9.93, 13.064], [7.062, 10.428, 5.356], [6.504, 3.031, 9.421], [6.581, 5.103, 5.244], [7.075, 1.338, 7.554], [5.059, 8.904, 5.119], [7.426, 7.683, 5.283], [5.217, 8.532, 9.733], [1.964, 10.442, 12.159], [6.146, 0.538, 10.103], [7.934, 3.441, 10.097], [0.003, 4.905, 5.831], [1.467, 10.311, 6.581], [2.9, 5.617, 5.625], [6.392, 8.9, 7.424], [5.436, 4.038, 5.709], [2.689, 8.651, 17.073], [2.861, 8.512, 13.651], [8.687, 1.901, 10.032], [0.161, 3.307, 5.678], [8.515, 2.015, 5.505], [3.367, 0.597, 14.197], [10.379, 3.886, 12.484], [0.558, 1.042, 10.178], [2.635, 2.904, 9.05], [6.966, 0.136, 14.573], [6.085, 1.559, 8.824], [7.073, 1.446, 5.935], [10.377, 5.223, 7.43], [4.625, 1.343, 8.133], [3.629, 8.592, 5.789], [8.661, 4.74, 9.395], [6.535, 8.962, 5.785], [9.963, 1.967, 6.208], [4.356, 5.309, 8.049], [1.365, 4.848, 10.453], [9.2, 5.596, 5.11], [2.762, 4.086, 10.137], [3.062, 0.354, 9.935], [5.759, 9.585, 10.889], [9.454, 10.03, 8.83], [1.372, 5.433, 5.157], [4.016, 4.548, 5.038], [2.956, 5.472, 7.25], [5.168, 4.098, 7.324], [2.117, 0.875, 7.654], [8.038, 0.798, 15.668], [3.246, 7.139, 5.217], [9.157, 5.873, 8.283], [2.541, 3.534, 17.012], [4.476, 6.957, 22.797], [0.457, 4.089, 15.108], [0.979, 9.771, 22.752], [4.385, 1.036, 15.946], [4.364, 8.917, 19.117], [0.978, 3.152, 21.262], [4.479, 8.403, 21.275], [5.611, 0.695, 17.627], [6.231, 4.566, 20.78], [3.008, 4.546, 18.698], [9.625, 3.122, 17.237], [8.747, 6.489, 14.742], [4.478, 3.151, 21.264], [7.27, 4.496, 16.818], [5.531, 2.609, 15.792], [6.23, 9.816, 20.79], [0.978, 4.517, 22.737], [7.976, 9.771, 22.752], [7.98, 4.518, 22.737], [2.729, 4.565, 20.781], [8.022, 5.863, 19.111], [10.105, 5.888, 17.343], [2.547, 9.904, 18.627], [7.976, 1.713, 22.793], [4.472, 5.851, 15.86], [7.976, 6.958, 22.796], [7.81, 3.302, 19.142], [6.227, 5.813, 22.367], [0.852, 7.501, 17.117], [4.476, 1.711, 22.795], [0.978, 8.405, 21.277], [1.042, 2.209, 17.389], [6.341, 9.605, 18.58], [2.729, 2.037, 20.98], [9.728, 7.29, 20.986], [7.978, 8.404, 21.276], [9.727, 9.817, 20.796], [9.183, 4.834, 15.658], [6.227, 7.29, 20.984], [2.728, 9.818, 20.793], [9.727, 5.812, 22.367], [9.726, 0.57, 22.376], [2.728, 5.813, 22.367], [6.031, 8.19, 17.247], [9.481, 4.54, 18.743], [0.978, 1.713, 22.792], [9.6, 9.844, 18.696], [6.228, 0.566, 22.374], [0.598, 1.264, 15.638], [9.799, -0.151, 14.981], [4.594, 9.778, 12.021], [2.872, 0.921, 17.355], [0.128, 8.838, 13.946], [8.067, 8.618, 19.21], [6.707, 1.162, 13.356], [9.727, 2.038, 20.982], [4.482, 9.769, 22.749], [2.33, 6.137, 17.619], [4.479, 4.517, 22.738], [1.348, 7.01, 15.275], [8.078, 0.499, 18.401], [0.942, 8.546, 19.067], [4.303, 7.31, 17.232], [9.729, 4.565, 20.78], [6.226, 2.038, 20.981], [7.977, 3.152, 21.263], [2.729, 7.291, 20.985], [4.614, 3.459, 19.132], [6.416, 4.92, 18.743], [2.728, 0.568, 22.375], [0.732, 0.671, 18.672], [0.978, 6.957, 22.796], [9.005, 7.706, 13.16], [1.511, 8.105, 14.176], [4.664, 5.978, 18.684], [5.608, 10.125, 15.219], [9.798, 1.056, 13.282], [2.367, 5.102, 15.468], [2.936, 3.344, 14.166], [8.784, 3.816, 12.846], [8.102, 0.745, 11.99], [1.011, 3.604, 19.106], [2.159, 5.322, 12.866], [0.941, 2.407, 13.84], [5.988, 4.455, 14.917], [8.118, 3.912, 14.232], [10.1, 9.172, 16.787], [4.891, 4.798, 13.143], [10.321, 6.493, 12.023], [7.315, 2.115, 17.247], [8.061, 9.515, 14.014]]}, "run_times": ["melt and quench of 2 cells with the learned potential PET-MAD, 64 runs (163 atoms): 3,358 to 9,322 s each on 4 vCPUs (AMD EPYC).", "r²SCAN relaxation in VASP, 128 runs (163 atoms): 1,114 to 22,033 s each on 16 vCPUs (AMD EPYC, Intel Xeon).", "HSE06 single point in VASP, 4 runs (163 atoms): 1,211 to 2,397 s each on 16 vCPUs (AMD EPYC, Intel Xeon)."]}